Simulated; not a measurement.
{"formula": "Sr2ZnSi", "space_group": "P2_1/m", "property": "relaxed structure and formation energy", "method": {"name": "r²SCAN", "program": "dft", "known_error": "On alloys and other crystals with few anions or none in our tests, it missed measured formation enthalpies by 0.05 eV per atom and volumes by 1.5% on average. Its competing phases and elements may have used any of our builds. Put on one zero, their energies agreed within 0.13 meV per atom in nine of ten, but about one magnetic run in fifty ended in another state."}, "notes": ["A learned potential took the relaxation's first steps, and DFT finished it. No distortion of lower symmetry was looked for, except any that an order of spins or orbitals brings, so the crystal may be unstable against one.", "The hull is built from a list of measured and predicted phases of these elements, in the same method. Most of those were relaxed by a learned potential and then loosely by DFT, which in a few left the potential's cell as it was.", "A label such as Sr1 counts that element's sites, in the structure's order.", "The formation energy is relative to fcc Sr (ferromagnetic in r²SCAN, unlike the real metal; the moments lower that metal by about 8 meV per Sr atom), hcp Zn and diamond Si.", "Our list of phases has no other structure of this formula, so none was compared."], "caution": "Some of these results are doubtful; see the notes after them.", "values": {"formation_energy_eV_per_atom": -0.393, "energy_above_hull_meV_per_atom": 30, "cohesive_energy_eV_per_atom": 2.83, "band_gap_eV": 0.0, "states_at_fermi_level_per_eV_per_atom": 0.1, "unenhanced_sommerfeld_coefficient_mJ_per_K2_per_mol_of_atoms": 0.23, "density_g_per_cm3": 3.78, "volume_Å3_per_atom": 29.51, "magnetic_order": "none", "dimensions_of_bonding": 3, "is_polar": false, "nearest_neighbours_Å": {"Zn–Si": 2.61, "Sr–Si": 3.26, "Sr–Zn": 3.26}, "neighbours": {"Sr1": "3 Zn (2 at 3.26 and 1 at 3.28 Å), 4 Si (2 at 3.27, 1 at 3.38 and 1 at 3.55 Å) and 6 Sr (2 at 4.07, 2 at 4.08 and 2 at 4.20 Å)", "Sr2": "3 Si (2 at 3.26 and 1 at 3.32 Å), 4 Zn (3 at 3.27 and 1 at 3.82 Å) and 6 Sr (2 at 4.05, 2 at 4.07 and 2 at 4.10 Å)", "Zn": "2 Si at 2.61 Å (113° apart) and 7 Sr (6 at 3.26 to 3.28 and 1 at 3.82 Å)", "Si": "2 Zn at 2.61 Å (113° apart) and 7 Sr at 3.26 to 3.55 Å"}, "lowest_mixture_of_other_formulas": [{"formula": "Sr2Si", "space_group": "Pnma", "share_of_atoms": 0.5, "formation_energy_eV_per_atom": -0.463, "structure_is_from": "the Materials Project"}, {"formula": "SrZn2", "space_group": "Imma", "share_of_atoms": 0.25, "formation_energy_eV_per_atom": -0.246, "structure_is_from": "the Materials Project"}, {"formula": "SrZnSi", "space_group": "P6_3/mmc", "share_of_atoms": 0.25, "formation_energy_eV_per_atom": -0.519, "structure_is_from": "the Materials Project"}], "energy_above_that_mixture_meV_per_atom": 30}, "structure": {"cell": {"a": 6.542, "b": 4.351, "c": 8.822, "beta": 109.9}, "sites": [["Sr", "2e", 0.2084, 0.25, 0.422], ["Sr", "2e", 0.2227, 0.25, 0.9353], ["Zn", "2e", 0.6023, 0.25, 0.7722], ["Si", "2e", 0.6313, 0.25, 0.2842]], "relaxed_in": "r²SCAN", "before_relaxation": {"source": "a calculated one from the Alexandria database", "space_group": "P2_1/m", "cell": {"a": 6.55, "b": 4.386, "c": 8.837, "beta": 109.91}, "sites": [["Sr", "2e", 0.2071, 0.25, 0.4234], ["Sr", "2e", 0.222, 0.25, 0.9335], ["Zn", "2e", 0.6058, 0.25, 0.7724], ["Si", "2e", 0.6313, 0.25, 0.2838]]}}, "notes_on_the_results": {"notes": ["The states at the Fermi level are averaged over about 0.1 eV. Its bands overlap so little that this average may be what gives it most of them, so they and the Sommerfeld coefficient are only rough.", "The relaxed crystal is itself among the listed phases, one from Alexandria.", "No moments survive from a start with parallel spins.", "It has no gap, as the valence and conduction bands overlap, by at least 0.07 eV.", "Its bands, in r²SCAN, touch or overlap only slightly, and that functional can close a real gap."]}, "run_times": {"relaxation_and_ground_state": ["The learned potential PET-MAD, first guess at the structure, which DFT may not use (8 atoms): 10 s on 4 vCPUs (AMD EPYC).", "r²SCAN single point, 3 runs (8 atoms): from 9 s (140 k-points, light settings) to 26 s (140 k-points, spin-polarised, light settings) on 4 vCPUs (AMD EPYC), summing to 51 s.", "r²SCAN single point (8 atoms, 378 k-points): 8 s on 16 vCPUs (AMD EPYC).", "r²SCAN relaxation (8 atoms, 168 k-points, 6 steps): 15 s on 16 vCPUs (AMD EPYC).", "r²SCAN single point with band energies (8 atoms, 200 k-points, bands at 274 k-points): 8 s on 16 vCPUs (AMD EPYC).", "r²SCAN single point with band energies, 2 runs (8 atoms, 200 k-points): 18 s (bands at 30 k-points) and 22 s (bands at 15 k-points) on 4 vCPUs (AMD EPYC).", "Together these used 15 vCPU-minutes."]}}